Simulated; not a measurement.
{"formula": "RaPbCl4", "space_group": "P4/mmm", "property": "band gap", "method": {"name": "HSE06, without phonons or spin–orbit coupling, but for the values that name the coupling", "program": "dft", "known_error": "In our tests on ten halides of Tl or Pb, HSE06 without spin–orbit coupling missed the measured gap by 0.3 eV on average, either way."}, "notes": ["The change that spin–orbit coupling makes to the gap is from HSE06 made self-consistent with it.", "In our tests on five halides of Tl or Pb, HSE06's gap with the coupling was 0.4 to 1.0 eV narrower than the measured one.", "The remaining notes are on the crystal's structure and ground state.", "Nearly all the compounds of Ra from which the hull is built are copies of like elements' compounds, so a missing competing phase is likelier than usual."], "structure": {"cell": {"a": 5.081, "c": 7.281}, "sites": [["Ra", "1a", 0, 0, 0], ["Pb", "1d", 0.5, 0.5, 0.5], ["Cl", "4i", 0, 0.5, 0.2666]], "relaxed_in": "r²SCAN+rVV10", "starting_structure": "a guess, made by putting other elements into another crystal's structure, with its cell estimated from like compounds, by learned potentials and a fit to DFT's volumes"}, "values": {"band_gap_eV": 4.22, "gap_type": "indirect", "valence_top_at": "R", "conduction_bottom_at": "Z", "least_direct_gap_eV": 4.68, "least_direct_gap_at": "Z", "band_gap_with_spin_orbit_eV": 3.79, "least_direct_gap_with_spin_orbit_eV": 4.17}, "ground_state": {"method": "r²SCAN+rVV10", "program": "dft", "energy_above_hull_meV_per_atom": 43, "band_gap_eV": 3.6, "band_gap_with_spin_orbit_eV": 3.17, "magnetic_order": "none"}, "run_times": {"this_property": ["HSE06 single point (6 atoms, 32 k-points): 9 s on 16 vCPUs (Intel Xeon).", "HSE06+SOC single point (6 atoms, 32 k-points): 72 s on 16 vCPUs (AMD EPYC).", "Together these used 22 vCPU-minutes."]}}